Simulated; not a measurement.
{"formula": "Ti2Pd", "space_group": "Cmcm", "property": "Bader charges", "method": {"name": "r²SCAN, with Bader's analysis of the density", "program": "our DFT code", "known_error": "In our tests on over 100 crystals, our DFT code's and VASP's mean charges of an element differed by 0.01 e in the median, and by about 0.3 e at most, in perchlorates, where our DFT code's match a calculation with all the electrons."}, "notes": ["Sites are numbered by element in the order of the structure's list, and are given only where an element's atoms differ by 0.05 e or more.", "A Bader charge is not an oxidation state: in a salt it's usually smaller, and in an alloy it also counts how the atoms share the space.", "Our own script averages the atoms' charges, and gives any maximum of the density on a bond between two like atoms of a non-metal or metalloid to those atoms.", "Electrons between the atoms, as in an electride, count as an atom's unless the density has a maximum there.", "The remaining notes are on the crystal's structure and ground state.", "r²SCAN can give a metal moments that are too large, or that the real one lacks, and can choose the wrong order."], "values": {"mean_charges_e": {"Ti": 0.62, "Pd": -1.24}, "charges_of_unlike_sites_e": {"Ti1": 0.92, "Ti2": 0.32}, "mean_basin_volumes_Å3": {"Ti": 14.0, "Pd": 20.4}}, "structure": {"cell": {"a": 2.84, "b": 14.902, "c": 4.568}, "sites": [["Ti", "4c", 0, 0.1052, 0.25], ["Ti", "4c", 0, 0.7805, 0.25], ["Pd", "4c", 0, 0.4435, 0.25]], "relaxed_in": "r²SCAN", "starting_structure": "a calculated one from the Open Quantum Materials Database"}, "ground_state": {"method": "r²SCAN", "program": "our DFT code", "energy_above_hull_meV_per_atom": 97, "magnetic_order": "antiferromagnetic"}, "notes_on_the_results": {"notes": ["The remaining notes are on the crystal's structure and ground state.", "The crystal lies 97 meV per atom above another structure of this formula, a measured one (COD 1522585) in space group I4/mmm."]}, "run_times": {"this_property": ["Our DFT code, r²SCAN single point with Bader charges (12 atoms, 486 k-points, spin-polarised): 46 s on 16 vCPUs (Intel Xeon)."]}}